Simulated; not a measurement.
{"material": "amorphous SiO₂/largely crystalline HfO₂ with an oxide layer of 50% Lu and 50% Yb", "family": "dipole layers between amorphous silica and largely crystalline hafnia", "design": {"dopant": "Lu", "codopant": "Yb", "share": 50}, "added_cations_1e14_per_cm2": {"Lu": 3.63, "Yb": 3.63}, "method": "Learned potentials made this structure. NEP89 quenched the two films, and PET-MAD relaxed them, and then, with every mass set to 25 u, melted the middle of the stack at 5000 K, held it at 3200 K for 4.5 ps, cooled it to 1400 K in 9 ps and then to 100 K, and relaxed it. r²SCAN in VASP at 420 eV (PAW, Γ point, dipole correction) then relaxed it for up to 12 steps, towards 0.12 eV/Å. Atoms tagged 0 stayed where the potentials put them, and those tagged 2 moved as one body. A threshold shift is the vacuum step of a blank, which is the same stack with a layer of HfO₂, less this stack's. The learned potential is poor for open 4f shells, so it melted Lu in place of Yb, and only the DFT relaxation tells the two apart. There Yb is trivalent, with its 4f electrons held in the core, so their levels are left out of the gap. Our DFT code has no PAW file of Eu, Gd or Yb with 4f in the core, so VASP calculated these cells. The undoped ones are our DFT code's.", "check_against_measurements": "This method missed its check: for six elements, differences between mean shifts were 0.32 V off, where 0.25 was allowed and predicting no change gives 0.44. That supports a large change's direction, and not its size. The other quantities are unchecked. No measured shift was compared for Lu. No measured shift was compared for Yb.", "limits": "There is no silicon channel, gate metal or fixed charge, and the layer was put at the interface by hand. The potentials have no explicit long-range electrostatics. PET-MAD's energies favour large dipoles more than r²SCAN's do, so it probably exaggerates differences between layers. The slab's free faces can set its gap. The melt's height is fixed by an assumed volume for each oxide, which the added thickness mostly repeats.", "note": "This is one small glass. Its step scatters from glass to glass by 0.6 to 1.2 V, depending on the layer, so only the mean of many is a prediction. A state's shares are of its weight inside VASP's PAW spheres, and another division would give other shares.", "zero_of_the_shifts": "The blank only adds HfO₂ to HfO₂, which should shift nothing, yet its vacuum step lies 0.26 ± 0.05 V from that of the stack with no layer, for an unknown cause. So the zero of these shifts is unsure by about that much, and those from the blank were mostly more negative than the measured ones.", "threshold_shift_of_all_cells_V": {"mean": -0.288, "standard_error": 0.083, "cells": 128, "mean_from_the_stack_with_no_layer": -0.023}, "r2SCAN": {"vacuum_step_hafnia_less_silica_eV": -0.063, "slab_gap_eV": 4.167, "highest_filled_state_shares": {"O": 0.95, "Si": 0.0, "Hf": 0.05, "Lu": 0.0, "Yb": 0.0}, "lowest_empty_state_shares": {"O": 0.46, "Si": 0.3, "Hf": 0.01, "Lu": 0.12, "Yb": 0.1}, "threshold_shift_V": -1.759, "largest_force_left_eV_per_angstrom": 1.005, "dopants": {"Lu": {"effective_coordination_number": 5.15, "oxygen_bond_angstrom": 2.203, "share_of_its_oxygens_on_Si": 0.6, "share_of_its_oxygens_on_Hf": 0.5}, "Yb": {"effective_coordination_number": 5.24, "oxygen_bond_angstrom": 2.198, "share_of_its_oxygens_on_Si": 0.39, "share_of_its_oxygens_on_Hf": 0.57}}, "Si_O_Si_bridges": 42, "oxygens_on_one_Si": 13, "O_O_bonds": 0}, "structure_from_the_learned_potentials": {"cell_angstrom": [10.5, 10.5, 29.0], "elements": "O O Si O O O O O O Si Si Si Si O O Si O Si O O O Si Si O O Si O O Si O O O O Si O Si Si O O Si O O O O O O O O Si O O O Si O O O O Si Si Si Si O Si Si O O O O O Si O O Hf O O Hf O Hf Hf O O O Hf Hf O O Hf O Hf O Hf O O O Hf O Hf O O O O O Hf O O O O O O O O O O O O O O O O Hf O O Hf Hf O O O Hf O O Hf Hf O O O Hf O O Hf Hf O Hf Hf Hf Lu O Lu O Lu Lu Yb Yb O O Yb O O O O Yb O O O O", "tags": "11001001010010001110111011101010100111100110100101100101011000010011101021212121212121112222221211111221222211121111211111121122221122221221212211111111111111111111", "positions_angstrom": [[3.326, 6.055, 15.929], [4.24, 8.612, 10.036], [0.344, 5.976, 6.373], [9.718, 9.804, 5.562], [4.287, 2.595, 10.472], [4.152, 6.838, 8.06], [7.251, 0.693, 5.446], [0.04, 5.241, 11.141], [0.529, 8.757, 7.68], [6.831, 10.394, 11.532], [0.458, 9.596, 9.053], [3.5, 6.407, 6.633], [5.392, 4.917, 12.667], [6.832, 5.11, 6.923], [0.654, 3.058, 8.105], [5.507, 4.121, 6.792], [6.834, 10.311, 9.931], [9.301, 8.645, 11.292], [8.843, 7.074, 11.35], [6.113, 8.684, 8.066], [1.564, 2.51, 10.425], [5.507, 3.519, 9.943], [8.943, 5.512, 10.8], [4.323, 5.068, 6.176], [10.491, 8.847, 12.349], [3.023, 9.376, 10.793], [8.266, 4.817, 14.869], [5.189, 3.599, 8.3], [0.37, 2.109, 9.384], [5.562, 2.706, 5.92], [5.356, 4.79, 10.999], [8.28, 10.356, 7.649], [4.768, 0.284, 17.711], [6.818, 10.139, 8.333], [4.544, 0.043, 5.53], [2.981, 2.01, 11.161], [9.829, 4.747, 15.197], [8.172, 5.565, 9.365], [9.583, 9.194, 9.816], [5.759, 1.071, 6.083], [3.595, 9.379, 7.68], [5.588, 9.679, 12.241], [6.982, 2.871, 10.125], [9.48, 6.137, 7.303], [6.437, 6.099, 13.042], [8.721, 3.647, 7.654], [3.735, 7.748, 5.671], [1.629, 9.027, 10.041], [0.486, 8.895, 6.046], [9.561, 2.32, 10.362], [8.154, 9.542, 12.015], [1.92, 6.02, 6.851], [4.563, 8.34, 8.484], [2.067, 7.175, 13.974], [1.916, 9.595, 5.602], [8.251, 4.331, 11.661], [0.292, 7.362, 5.477], [4.437, 9.242, 13.325], [8.117, 2.652, 11.398], [8.717, 0.44, 6.178], [3.476, 9.358, 6.052], [0.119, 4.393, 5.894], [10.071, 3.192, 6.889], [3.494, 6.632, 14.406], [9.642, 1.796, 6.176], [0.574, 0.648, 8.676], [3.147, 8.977, 12.357], [3.118, 0.462, 10.777], [4.606, 7.89, 14.274], [8.234, 5.179, 7.79], [7.127, 1.386, 12.036], [5.866, 0.78, 7.679], [6.652, 5.812, 22.027], [1.685, 5.408, 17.955], [4.903, 6.926, 21.736], [6.751, 6.753, 18.297], [6.65, 4.44, 23.499], [4.955, 4.157, 19.458], [1.404, 3.149, 23.127], [6.569, 0.376, 19.848], [3.154, 4.44, 23.498], [3.166, 3.012, 19.616], [8.403, 8.399, 23.123], [3.19, 1.728, 17.964], [1.405, 9.654, 21.541], [9.129, 2.403, 12.856], [8.41, 3.981, 19.394], [8.279, 2.517, 17.592], [3.152, 5.812, 22.025], [3.152, 9.69, 23.499], [10.153, 0.566, 22.023], [10.153, 4.442, 23.5], [3.153, 1.999, 23.554], [6.653, 7.249, 23.552], [1.512, 9.609, 19.322], [1.404, 4.404, 21.543], [10.212, 6.532, 18.066], [6.367, 1.555, 15.739], [1.171, 7.949, 18.193], [10.489, 5.824, 16.182], [8.361, 5.382, 17.96], [8.401, 4.404, 21.544], [8.403, 3.148, 23.127], [10.258, 5.562, 19.847], [10.153, 2.001, 23.551], [3.152, 7.248, 23.55], [4.903, 1.677, 21.737], [10.153, 7.252, 23.551], [10.164, 2.966, 19.453], [6.768, 7.161, 16.328], [8.776, 7.875, 18.439], [8.401, 9.654, 21.539], [4.822, 8.193, 17.693], [1.494, 2.925, 17.721], [3.194, 8.311, 19.617], [6.688, 2.971, 19.597], [8.402, 6.928, 21.736], [3.181, 0.353, 19.831], [4.982, 5.652, 18.104], [6.524, 1.597, 17.966], [10.07, 10.415, 19.604], [3.192, 5.587, 19.918], [7.458, 6.858, 14.532], [6.652, 0.563, 22.027], [4.935, 2.866, 17.848], [3.957, 5.471, 13.329], [10.152, 9.692, 23.493], [1.404, 8.399, 23.123], [4.902, 9.65, 21.542], [1.404, 1.68, 21.736], [8.17, 9.55, 19.351], [1.418, 4.07, 19.481], [4.904, 4.402, 21.541], [6.654, 1.999, 23.553], [6.653, 9.69, 23.498], [4.903, 8.396, 23.126], [9.441, 0.669, 15.48], [8.402, 1.68, 21.736], [3.152, 0.563, 22.028], [3.26, 6.811, 18.216], [1.402, 6.929, 21.735], [4.846, 9.49, 19.364], [10.152, 5.814, 22.028], [4.904, 3.148, 23.125], [1.943, 4.293, 16.097], [9.37, 7.389, 14.275], [0.445, 3.346, 12.275], [10.203, 3.265, 15.779], [8.226, 2.36, 14.99], [9.182, 9.563, 14.146], [4.617, 2.049, 14.523], [5.883, 9.421, 16.13], [5.681, 3.507, 13.402], [7.248, 8.943, 14.518], [0.412, 6.78, 12.943], [4.434, 10.388, 14.451], [7.435, 10.184, 17.566], [3.188, 2.56, 15.919], [6.539, 8.275, 19.647], [10.276, 1.634, 17.445], [1.604, 0.331, 17.749], [2.607, 2.423, 12.669], [6.706, 5.48, 19.95], [0.4, 4.76, 13.912]]}, "structure_after_r2SCAN": {"cell_angstrom": [10.5, 10.5, 29.0], "elements": "O O Si O O O O O O Si Si Si Si O O Si O Si O O O Si Si O O Si O O Si O O O O Si O Si Si O O Si O O O O O O O O Si O O O Si O O O O Si Si Si Si O Si Si O O O O O Si O O Hf O O Hf O Hf Hf O O O Hf Hf O O Hf O Hf O Hf O O O Hf O Hf O O O O O Hf O O O O O O O O O O O O O O O O Hf O O Hf Hf O O O Hf O O Hf Hf O O O Hf O O Hf Hf O Hf Hf Hf Lu O Lu O Lu Lu Yb Yb O O Yb O O O O Yb O O O O", "tags": "11001001010010001110111011101010100111100110100101100101011000010011101021212121212121112222221211111221222211121111211111121122221122221221212211111111111111111111", "positions_angstrom": [[3.338, 5.919, 15.741], [4.235, 8.599, 10.032], [0.344, 5.976, 6.373], [9.718, 9.804, 5.562], [4.298, 2.622, 10.489], [4.152, 6.838, 8.06], [7.251, 0.693, 5.446], [0.063, 5.204, 10.995], [0.529, 8.757, 7.68], [6.833, 10.399, 11.517], [0.458, 9.596, 9.053], [3.5, 6.407, 6.633], [5.35, 4.974, 12.495], [6.832, 5.11, 6.923], [0.654, 3.058, 8.105], [5.507, 4.121, 6.792], [6.839, 10.334, 9.918], [9.298, 8.659, 11.252], [8.901, 7.072, 11.309], [6.113, 8.684, 8.066], [1.584, 2.501, 10.382], [5.521, 3.512, 9.915], [8.957, 5.508, 10.754], [4.323, 5.068, 6.176], [10.522, 8.899, 12.266], [3.027, 9.401, 10.756], [8.346, 4.757, 14.634], [5.189, 3.599, 8.3], [0.373, 2.103, 9.371], [5.562, 2.706, 5.92], [5.342, 4.864, 10.839], [8.28, 10.356, 7.649], [4.868, 0.11, 17.417], [6.818, 10.139, 8.333], [4.544, 0.043, 5.53], [2.992, 2.013, 11.142], [9.908, 4.723, 14.968], [8.142, 5.583, 9.348], [9.569, 9.198, 9.776], [5.759, 1.071, 6.083], [3.595, 9.379, 7.68], [5.576, 9.671, 12.185], [6.988, 2.861, 10.133], [9.48, 6.137, 7.303], [6.423, 6.128, 12.856], [8.721, 3.647, 7.654], [3.735, 7.748, 5.671], [1.634, 9.028, 10.024], [0.486, 8.895, 6.046], [9.566, 2.3, 10.334], [8.162, 9.555, 11.978], [1.92, 6.02, 6.851], [4.563, 8.34, 8.484], [2.066, 7.235, 13.92], [1.916, 9.595, 5.602], [8.288, 4.329, 11.628], [0.292, 7.362, 5.477], [4.425, 9.22, 13.253], [8.109, 2.646, 11.402], [8.717, 0.44, 6.178], [3.476, 9.358, 6.052], [0.119, 4.393, 5.894], [10.071, 3.192, 6.889], [3.48, 6.612, 14.275], [9.642, 1.796, 6.176], [0.574, 0.648, 8.676], [3.113, 9.0, 12.317], [3.151, 0.48, 10.708], [4.621, 7.847, 14.159], [8.234, 5.179, 7.79], [7.08, 1.39, 12.055], [5.866, 0.78, 7.679], [6.724, 5.634, 21.678], [1.722, 5.19, 17.652], [4.975, 6.747, 21.387], [6.828, 6.578, 18.005], [6.723, 4.26, 23.15], [5.028, 3.971, 19.133], [1.477, 2.97, 22.778], [6.64, 0.198, 19.536], [3.226, 4.261, 23.149], [3.239, 2.84, 19.283], [8.476, 8.22, 22.774], [3.28, 1.554, 17.63], [1.478, 9.475, 21.191], [9.154, 2.374, 12.788], [8.495, 3.793, 19.077], [8.359, 2.372, 17.293], [3.224, 5.634, 21.676], [3.225, 9.51, 23.15], [10.225, 0.387, 21.674], [10.225, 4.263, 23.151], [3.225, 1.82, 23.205], [6.725, 7.07, 23.203], [1.607, 9.43, 18.995], [1.477, 4.224, 21.194], [10.287, 6.381, 17.808], [6.474, 1.51, 15.499], [1.256, 7.761, 17.896], [10.526, 5.832, 15.935], [8.442, 5.223, 17.677], [8.473, 4.225, 21.195], [8.476, 2.97, 22.778], [10.326, 5.365, 19.551], [10.225, 1.822, 23.202], [3.224, 7.069, 23.2], [4.975, 1.498, 21.388], [10.225, 7.073, 23.202], [10.22, 2.784, 19.182], [6.813, 6.981, 16.084], [8.858, 7.721, 18.137], [8.474, 9.474, 21.19], [4.845, 8.013, 17.411], [1.556, 2.699, 17.439], [3.251, 8.136, 19.315], [6.772, 2.797, 19.293], [8.475, 6.749, 21.386], [3.256, 0.176, 19.513], [5.063, 5.481, 17.801], [6.606, 1.43, 17.672], [10.151, 10.286, 19.226], [3.26, 5.405, 19.583], [7.549, 6.752, 14.317], [6.725, 0.384, 21.677], [5.032, 2.679, 17.569], [3.897, 5.553, 13.082], [10.224, 9.513, 23.144], [1.476, 8.22, 22.774], [4.975, 9.472, 21.193], [1.477, 1.501, 21.387], [8.238, 9.39, 19.011], [1.478, 3.853, 19.167], [4.976, 4.222, 21.192], [6.726, 1.82, 23.204], [6.726, 9.511, 23.149], [4.976, 8.218, 22.776], [9.544, 0.582, 15.361], [8.475, 1.501, 21.386], [3.225, 0.384, 21.678], [3.317, 6.625, 17.902], [1.475, 6.75, 21.385], [4.902, 9.301, 19.059], [10.224, 5.635, 21.678], [4.976, 2.969, 22.776], [1.974, 4.058, 15.81], [9.445, 7.306, 14.055], [0.446, 3.309, 12.185], [10.324, 3.248, 15.551], [8.369, 2.29, 14.942], [9.245, 9.458, 14.081], [4.733, 1.996, 14.309], [5.916, 9.212, 15.951], [5.604, 3.563, 13.219], [7.326, 8.83, 14.39], [0.515, 6.798, 12.752], [4.466, 10.311, 14.424], [7.517, 10.025, 17.265], [3.314, 2.453, 15.677], [6.612, 8.112, 19.308], [10.356, 1.415, 17.352], [1.722, 0.126, 17.422], [2.564, 2.405, 12.638], [6.778, 5.292, 19.626], [0.512, 4.767, 13.712]]}, "run_times": ["melt and quench of 2 cells with the learned potential PET-MAD, 64 runs (164 atoms): 2,031 to 5,452 s each on 4 vCPUs (AMD EPYC, Intel Xeon).", "r²SCAN relaxation in VASP, 128 runs (164 atoms): 2,058 to 8,592 s each on 16 vCPUs (AMD EPYC, Intel Xeon).", "HSE06 single point in VASP, 4 runs (164 atoms): 1,301 to 2,022 s each on 16 vCPUs (AMD EPYC, Intel Xeon)."]}